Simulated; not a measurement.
{"formula": "SrCaZnP2", "space_group": "Cmc2_1", "property": "lattice thermal conductivity", "of": {"temperature_K": 300}, "method": {"name": "the phonons' Boltzmann equation with three-phonon, four-phonon and isotope scattering, and wave-like tunnelling between branches, on forces from r²SCAN", "program": "The DFT code, phono3py 4.13 and FourPhonon 1.3, with our own scripts for the force constants", "known_error": "In our test of r²SCAN near 300 K on 44 crystals that are bonded in three dimensions, it lay typically 13% above single crystals' measured values and 50% above polycrystals', and one in ten was off by a factor of 2."}, "notes": ["The crystal is taken as perfectly ordered, and any mixing of its elements on one kind of site, as in a solid solution, would usually lower the conductivity, and greatly if their masses differ widely.", "The conductivity is a mean over directions, for the perfect lattice as it is at 0 K, whether or not that survives to this temperature.", "The force constants were fitted to the forces in 142 randomly displaced supercells, with Born charges found by perturbation theory with r²SCAN.", "The strongest bonds set the cubic forces' share, which says little of a loosely held atom.", "The carriers' medians are weighted by the heat that each mode carries, and that of the free path needn't be the product of the other two. These medians follow whichever modes still carry the heat, so more scattering can raise them.", "Branches are counted from the lowest at each wavevector.", "The phonons' mesh has 810 wavevectors, and a listed mode's share of the heat is that of all its equivalent wavevectors together. The modes nearest Γ also stand for the longer waves that the mesh misses, so their shares, and those of the lowest frequencies, depend on the mesh.", "Tunnelling between branches is in the conductivity, and is left out of the shares of the heat and of the medians.", "An element's sites are numbered in the order in which the structure lists them.", "Wavevectors q are in the reciprocal axes of the conventional cell. After ≡ comes the shortest equivalent one.", "The remaining notes are on the crystal's structure and ground state.", "The gap in r²SCAN is typically 20 to 30% too narrow, by our tests."], "structure": {"cell": {"a": 4.147, "b": 16.181, "c": 6.949}, "sites": [["Sr", "4a", 0, 0.203, 0], ["Ca", "4a", 0, 0.028, 0.3146], ["Zn", "4a", 0, 0.4083, 0.1597], ["P", "4a", 0, 0.1625, 0.5717], ["P", "4a", 0, 0.4419, 0.5216]], "relaxed_in": "r²SCAN", "starting_structure": "a calculated one from the Open Quantum Materials Database"}, "values": {"conductivity_W_per_m_K": 3.2, "conductivity_by_axis_W_per_m_K": {"a": 4.3, "b": 2.4, "c": 2.9}, "isotopically_pure_conductivity_W_per_m_K": 3.2, "conductivity_in_100_nm_grains_W_per_m_K": 2.2, "conductivity_by_axis_within_one_100_nm_grain_W_per_m_K": {"a": 2.9, "b": 1.6, "c": 2.0}, "frequency_below_which_heat_is_carried_in_100_nm_grains_cm-1": {"50%": 62, "90%": 177}, "percent_of_heat_by_the_lowest_three_branches_in_100_nm_grains": 70, "lattice_thermal_diffusivity_mm2_per_s": 1.9, "isochoric_heat_capacity_MJ_per_m3_K": 1.65, "heat_carriers": {"median_free_path_nm": 38, "median_speed_km_per_s": 2.8, "median_lifetime_ps": 12, "percent_of_heat_capacity_that_carries_half_the_heat": 0.7}, "frequency_below_which_heat_is_carried_cm-1": {"50%": 52, "90%": 130}, "percent_of_heat_by_frequency_cm-1": {"0 to 40": 33, "40 to 60": 28, "60 to 80": 18, "80 to 100": 7, "100 to 120": 3, "120 to 140": 2, "140 to 160": 1, "160 to 180": 2, "180 to 200": 2, "over 200": 4}, "percent_of_heat_by_branch": {"1": 24, "2": 25, "3": 31, "4": 3, "5": 2, "6": 1, "7 to 30": 14}, "modes_that_carry_the_most_heat": [{"branch": 3, "at": "q = (1/15, 0, 0)", "equivalent_wavevectors": 2, "frequency_cm-1": 31, "speed_km_per_s": 5.8, "lifetime_ps": 61, "percent_of_heat": 4.8}, {"branch": 3, "at": "q = (0, 0, 1/9)", "equivalent_wavevectors": 2, "frequency_cm-1": 23, "speed_km_per_s": 4.1, "lifetime_ps": 79, "percent_of_heat": 3.1}, {"branch": 3, "at": "q = (1/15, 0, 1/9)", "equivalent_wavevectors": 4, "frequency_cm-1": 41, "speed_km_per_s": 5.3, "lifetime_ps": 26, "percent_of_heat": 3.0}, {"branch": 3, "at": "q = (1/15, 1/3, 1/9)", "equivalent_wavevectors": 8, "frequency_cm-1": 56, "speed_km_per_s": 5.2, "lifetime_ps": 12, "percent_of_heat": 2.8}, {"branch": 3, "at": "q = (0, 1/3, 1/9)", "equivalent_wavevectors": 4, "frequency_cm-1": 45, "speed_km_per_s": 4.9, "lifetime_ps": 20, "percent_of_heat": 2.4}, {"branch": 3, "at": "q = (1/15, 1/3, 0)", "equivalent_wavevectors": 4, "frequency_cm-1": 50, "speed_km_per_s": 5.5, "lifetime_ps": 13, "percent_of_heat": 1.9}, {"branch": 3, "at": "q = (0, 1/3, 0)", "equivalent_wavevectors": 2, "frequency_cm-1": 36, "speed_km_per_s": 5.1, "lifetime_ps": 22, "percent_of_heat": 1.9}, {"branch": 2, "at": "q = (1/15, 1/3, 1/9)", "equivalent_wavevectors": 8, "frequency_cm-1": 33, "speed_km_per_s": 3.1, "lifetime_ps": 22, "percent_of_heat": 1.8}], "heat_capacity_weighted_anharmonic_linewidth_percent_of_frequency": 2.1, "cubic_forces_at_classical_thermal_displacements_percent_of_harmonic": 18, "four_phonon_percent_of_heat_carrying_phonons_scattering": 6, "tunnelling_percent_of_conductivity": 5}, "ground_state": {"method": "r²SCAN", "program": "dft", "energy_above_hull_meV_per_atom": 0, "magnetic_order": "none"}, "notes_on_the_results": {"notes": ["The conductivity would be 6% higher without four-phonon scattering, and unchanged in the relaxation-time approximation.", "Our own correction for the longest sound waves, which phono3py's mesh samples poorly, gives 13% of the conductivity.", "The grains' walls are taken to scatter every phonon. The conductivity in grains includes 0.17 W/(m K) of tunnelling, which was calculated again with the walls' scattering added to the modes' widths. The values by axis within one grain include tunnelling.", "Tunnelling isn't calculated again for the mean values without four-phonon scattering and with one isotope of each element, but is held at 0.17 W/(m K).", "By the fitted force constants, the lowest optical mode at Γ is 87 cm⁻¹, with 60% of its kinetic energy on Sr and 34% on Zn; and the lowest mode of the waves that double the cell, at q = (1, 0, 1/2) ≡ (0, 1, 1/2), is 46 cm⁻¹, with 56% of its kinetic energy on Sr, 21% on Zn and 16% on P (13% on P1). A mode can be low because its atoms are heavy, so these shares needn't show which atom is held most loosely.", "A separate calculation of its harmonic spectrum, by frozen waves, found no imaginary mode at its own wavevectors."]}, "run_times": {"this_property": ["Drawing of randomly displaced supercells: 2 s on 4 vCPUs (Intel Xeon).", "r²SCAN single point, 96 runs: from 7 s (40 atoms, 2×2×2 k-mesh) to 38 s (50 atoms, 3×3×3 k-mesh) on 16 vCPUs, summing to 22 min.", "r²SCAN single point, 50 runs: from 14 s (30 atoms, 2×2×2 k-mesh) to 32 s (30 atoms, 12 k-points) on 4 vCPUs (AMD EPYC), summing to 18 min.", "r²SCAN DFPT permittivity and Born charges with their ground state (10 atoms, 135 k-points, 288-point k-mesh for the density and further k-points of its own for the field's response): 59 s on 16 vCPUs (AMD EPYC).", "phono3py and FourPhonon, phonon Boltzmann transport with three-phonon scattering and randomly sampled four-phonon processes, after a fit of force constants to given forces (10 atoms, 810 three-phonon q-points): 3.6 min on 16 vCPUs (Intel Xeon).", "Together these used 8.3 vCPU-hours."]}}